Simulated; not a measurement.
{"material": "amorphous SiO₂/largely crystalline HfO₂ with an oxide layer of 50% Ca and 50% Pb", "family": "dipole layers between amorphous silica and largely crystalline hafnia", "design": {"dopant": "Ca", "codopant": "Pb", "share": 50}, "added_cations_1e14_per_cm2": {"Ca": 3.63, "Pb": 3.63}, "method": "Learned potentials made this structure. NEP89 quenched the two films, and PET-MAD relaxed them, and then, with every mass set to 25 u, melted the middle of the stack at 5000 K, held it at 3200 K for 4.5 ps, cooled it to 1400 K in 9 ps and then to 100 K, and relaxed it. r²SCAN at 500 eV (PAW, Γ point, dipole correction) then relaxed it for up to 12 steps, towards 0.12 eV/Å. Atoms tagged 0 stayed where the potentials put them, and those tagged 2 moved as one body. The undoped stacks' and crystalline oxides' values were calculated beforehand in the DFT code, with the same PAW files. A threshold shift is the vacuum step of a blank, which is the same stack with a layer of HfO₂, less this stack's.", "check_against_measurements": "This method missed its check: for six elements, differences between mean shifts were 0.32 V off, where 0.25 was allowed and predicting no change gives 0.44. That supports a large change's direction, and not its size. The other quantities are unchecked. No measured shift was compared for Ca. No measured shift was compared for Pb.", "limits": "There is no silicon channel, gate metal or fixed charge, and the layer was put at the interface by hand. The potentials have no explicit long-range electrostatics. PET-MAD's energies favour large dipoles more than r²SCAN's do, so it probably exaggerates differences between layers. The slab's free faces can set its gap. The melt's height is fixed by an assumed volume for each oxide, which the added thickness mostly repeats.", "note": "This is one small glass. Its step scatters from glass to glass by 0.6 to 1.2 V, depending on the layer, so only the mean of many is a prediction. A state's shares are as the DFT code divides it among the atoms, and another division would give other shares.", "zero_of_the_shifts": "The blank only adds HfO₂ to HfO₂, which should shift nothing, yet its vacuum step lies 0.26 ± 0.05 V from that of the stack with no layer, for an unknown cause. So the zero of these shifts is unsure by about that much, and those from the blank were mostly more negative than the measured ones.", "threshold_shift_of_all_cells_V": {"mean": -0.841, "standard_error": 0.073, "cells": 128, "mean_from_the_stack_with_no_layer": -0.576}, "r2SCAN": {"vacuum_step_hafnia_less_silica_eV": -1.429, "slab_gap_eV": 3.371, "highest_filled_state_shares": {"O": 0.74, "Si": 0.03, "Hf": 0.02, "Pb": 0.21, "Ca": 0.0}, "lowest_empty_state_shares": {"O": 0.39, "Si": 0.0, "Hf": 0.61, "Pb": 0.0, "Ca": 0.0}, "threshold_shift_V": 0.09, "largest_force_left_eV_per_angstrom": 0.089, "dopants": {"Ca": {"effective_coordination_number": 5.28, "oxygen_bond_angstrom": 2.375, "share_of_its_oxygens_on_Si": 0.52, "share_of_its_oxygens_on_Hf": 0.57}, "Pb": {"effective_coordination_number": 3.48, "oxygen_bond_angstrom": 2.355, "share_of_its_oxygens_on_Si": 0.92, "share_of_its_oxygens_on_Hf": 0.17}}, "Si_O_Si_bridges": 41, "oxygens_on_one_Si": 14, "O_O_bonds": 0}, "structure_from_the_learned_potentials": {"cell_angstrom": [10.5, 10.5, 30.0], "elements": "O Si O O O O Si O O O Si O O O Si O O Si O Si O Si O O O Si O Si Si O Si Si O O O O Si O O O O O Si O O O O O Si Si Si Si O O O O O O O O Si O O Si Si Si O O Si O Si O Hf O O O Hf Hf Hf O O O Hf Hf O O O Hf Hf O O Hf O O O O Hf O O Hf Hf Hf O O O O O O Hf O Hf O O O O O Hf O Hf Hf O Hf O Hf O O O O O O Hf O Hf O O O O O Hf Hf O O O O Pb O O O Ca Ca Ca Ca O Pb O Pb Pb O O O", "tags": "1010111101100101101110101000101111011100001000010010101001000001011011002222222111221221121211111221122211222111212121212121212122112212121112111111111111111111", "positions_angstrom": [[7.352, 2.725, 17.078], [9.276, 6.598, 9.18], [9.124, 0.408, 10.855], [2.996, 5.014, 5.463], [9.038, 2.999, 10.437], [6.474, 10.089, 12.44], [8.836, 8.026, 14.775], [0.682, 1.896, 11.362], [1.563, 6.036, 7.194], [5.837, 8.062, 14.028], [0.141, 0.336, 11.512], [9.256, 2.443, 7.748], [2.486, 1.594, 9.188], [7.663, 1.412, 14.018], [8.118, 1.306, 7.637], [6.93, 1.944, 11.516], [1.419, 5.464, 14.396], [5.619, 5.34, 8.734], [5.059, 1.531, 13.393], [2.675, 0.304, 10.178], [2.424, 7.741, 15.249], [3.418, 9.474, 7.717], [1.231, 10.089, 10.505], [8.483, 7.932, 8.662], [3.406, 9.916, 13.857], [4.455, 5.193, 6.166], [5.246, 6.572, 5.804], [1.819, 4.564, 6.531], [6.445, 3.902, 16.429], [4.248, 5.209, 7.824], [3.565, 0.911, 13.183], [0.165, 3.223, 10.574], [10.45, 7.745, 14.821], [8.533, 6.212, 10.599], [0.328, 7.123, 9.127], [6.511, 7.727, 11.462], [6.57, 1.162, 12.89], [0.706, 4.335, 11.595], [0.644, 3.569, 9.035], [4.739, 2.2, 7.88], [10.146, 8.079, 6.753], [4.772, 8.794, 7.142], [6.818, 8.586, 12.828], [6.522, 4.073, 8.215], [7.016, 1.912, 6.603], [3.622, 9.763, 9.32], [6.17, 6.789, 8.262], [9.342, 4.895, 13.531], [5.922, 2.996, 7.124], [5.887, 7.631, 6.889], [8.105, 1.642, 10.465], [8.675, 8.676, 7.236], [3.396, 0.717, 11.558], [8.685, 10.321, 7.285], [2.441, 1.746, 13.975], [0.257, 4.085, 6.428], [2.465, 3.141, 7.052], [8.081, 6.572, 15.027], [2.119, 8.528, 7.57], [7.323, 1.287, 9.051], [10.026, 3.853, 7.881], [3.101, 0.407, 6.984], [5.366, 3.873, 5.864], [6.976, 6.194, 11.229], [0.922, 7.451, 7.633], [7.875, 5.256, 14.033], [6.995, 5.522, 12.685], [9.201, 5.213, 8.281], [1.124, 6.702, 15.387], [5.841, 5.418, 10.34], [3.167, 1.871, 7.732], [7.318, 8.254, 6.399], [9.713, 2.452, 23.007], [8.358, 9.456, 24.468], [3.108, 5.951, 24.477], [8.358, 5.951, 24.469], [9.726, 5.95, 23.0], [7.057, 4.199, 24.106], [9.726, 9.453, 22.999], [9.448, 5.996, 20.776], [4.106, 6.375, 17.051], [6.841, 5.729, 20.256], [1.811, 7.701, 24.107], [7.063, 7.702, 24.099], [1.228, 7.384, 19.517], [8.3, 0.716, 22.517], [5.908, 2.454, 24.535], [0.23, 2.665, 18.769], [7.997, 7.661, 20.31], [3.05, 4.194, 22.526], [1.091, 2.855, 17.086], [1.804, 0.704, 24.114], [9.323, 4.238, 18.733], [6.967, 9.41, 20.662], [7.072, 2.49, 20.273], [4.946, 3.303, 16.4], [5.566, 9.521, 19.121], [0.656, 2.452, 24.537], [5.579, 4.199, 22.722], [2.974, 4.051, 20.406], [3.267, 8.214, 17.1], [4.474, 5.952, 23.005], [0.33, 4.199, 22.724], [5.918, 5.957, 24.527], [4.192, 0.546, 18.843], [6.976, 0.375, 18.662], [3.062, 7.704, 22.523], [5.578, 0.706, 22.723], [4.462, 2.453, 23.014], [1.723, 9.723, 20.302], [3.076, 0.76, 20.425], [3.867, 5.991, 20.786], [5.919, 9.45, 24.529], [6.548, 7.726, 18.726], [5.589, 7.703, 22.711], [9.857, 0.714, 18.837], [7.057, 0.704, 24.106], [6.493, 5.242, 17.416], [4.473, 9.453, 23.007], [0.213, 9.312, 18.988], [3.1, 2.455, 24.495], [2.799, 7.919, 20.552], [8.301, 4.193, 22.518], [8.157, 4.128, 20.426], [0.667, 5.955, 24.531], [9.544, 2.489, 20.848], [3.107, 9.455, 24.479], [4.2, 2.455, 20.931], [0.33, 0.706, 22.724], [3.049, 0.715, 22.528], [5.229, 6.018, 18.854], [4.005, 7.883, 19.012], [1.805, 4.199, 24.113], [8.35, 2.454, 24.486], [4.247, 9.471, 20.926], [0.341, 7.702, 22.714], [1.827, 2.245, 19.952], [8.313, 7.704, 22.513], [8.206, 0.707, 20.272], [10.461, 5.978, 18.786], [9.486, 9.39, 20.782], [0.666, 9.449, 24.53], [1.342, 4.632, 19.387], [9.312, 7.752, 18.701], [6.901, 0.707, 15.99], [8.396, 8.362, 13.23], [8.284, 9.019, 15.87], [1.52, 9.322, 17.408], [5.564, 2.321, 18.609], [6.454, 7.534, 16.35], [1.339, 10.149, 14.877], [2.966, 4.224, 16.755], [4.929, 9.18, 16.971], [3.766, 7.886, 13.203], [4.192, 4.234, 18.866], [0.199, 6.288, 12.368], [0.552, 3.133, 13.931], [7.006, 4.28, 14.942], [0.857, 6.229, 16.912], [0.241, 10.339, 13.005]]}, "structure_after_r2SCAN": {"cell_angstrom": [10.5, 10.5, 30.0], "elements": "O Si O O O O Si O O O Si O O O Si O O Si O Si O Si O O O Si O Si Si O Si Si O O O O Si O O O O O Si O O O O O Si Si Si Si O O O O O O O O Si O O Si Si Si O O Si O Si O Hf O O O Hf Hf Hf O O O Hf Hf O O O Hf Hf O O Hf O O O O Hf O O Hf Hf Hf O O O O O O Hf O Hf O O O O O Hf O Hf Hf O Hf O Hf O O O O O O Hf O Hf O O O O O Hf Hf O O O O Pb O O O Ca Ca Ca Ca O Pb O Pb Pb O O O", "tags": "1010111101100101101110101000101111011100001000010010101001000001011011002222222111221221121211111221122211222111212121212121212122112212121112111111111111111111", "positions_angstrom": [[7.36, 2.738, 16.997], [9.276, 6.598, 9.18], [9.115, 0.424, 10.852], [2.996, 5.014, 5.463], [9.035, 3.012, 10.427], [6.415, 10.122, 12.376], [8.801, 8.086, 14.716], [0.674, 1.91, 11.358], [1.563, 6.036, 7.194], [5.791, 8.078, 13.939], [0.134, 0.35, 11.499], [9.256, 2.443, 7.748], [2.486, 1.594, 9.188], [7.653, 1.399, 13.974], [8.118, 1.306, 7.637], [6.922, 1.984, 11.496], [1.364, 5.531, 14.315], [5.619, 5.34, 8.734], [5.05, 1.582, 13.367], [2.672, 0.305, 10.174], [2.402, 7.787, 15.167], [3.418, 9.474, 7.717], [1.218, 10.105, 10.487], [8.483, 7.932, 8.662], [3.394, 9.994, 13.884], [4.455, 5.193, 6.166], [5.246, 6.572, 5.804], [1.819, 4.564, 6.531], [6.448, 3.913, 16.362], [4.248, 5.209, 7.824], [3.553, 0.97, 13.173], [0.158, 3.236, 10.571], [10.417, 7.812, 14.781], [8.506, 6.211, 10.576], [0.328, 7.123, 9.127], [6.507, 7.768, 11.383], [6.55, 1.184, 12.852], [0.699, 4.35, 11.584], [0.644, 3.569, 9.035], [4.739, 2.2, 7.88], [10.146, 8.079, 6.753], [4.772, 8.794, 7.142], [6.78, 8.621, 12.758], [6.522, 4.073, 8.215], [7.016, 1.912, 6.603], [3.622, 9.763, 9.32], [6.17, 6.789, 8.262], [9.309, 4.893, 13.45], [5.922, 2.996, 7.124], [5.887, 7.631, 6.889], [8.101, 1.658, 10.46], [8.675, 8.676, 7.236], [3.382, 0.718, 11.555], [8.685, 10.321, 7.285], [2.431, 1.831, 13.938], [0.257, 4.085, 6.428], [2.465, 3.141, 7.052], [8.088, 6.605, 14.95], [2.119, 8.528, 7.57], [7.323, 1.287, 9.051], [10.026, 3.853, 7.881], [3.101, 0.407, 6.984], [5.366, 3.873, 5.864], [6.953, 6.226, 11.195], [0.922, 7.451, 7.633], [7.859, 5.285, 13.974], [6.959, 5.583, 12.656], [9.201, 5.213, 8.281], [1.096, 6.764, 15.317], [5.815, 5.427, 10.334], [3.167, 1.871, 7.732], [7.318, 8.254, 6.399], [9.727, 2.472, 22.913], [8.372, 9.476, 24.374], [3.121, 5.971, 24.384], [8.372, 5.971, 24.375], [9.74, 5.97, 22.906], [7.07, 4.219, 24.012], [9.739, 9.473, 22.905], [9.461, 6.008, 20.687], [4.115, 6.403, 16.953], [6.851, 5.738, 20.171], [1.825, 7.721, 24.013], [7.077, 7.722, 24.005], [1.219, 7.396, 19.471], [8.313, 0.736, 22.423], [5.922, 2.474, 24.441], [0.247, 2.688, 18.676], [8.008, 7.674, 20.22], [3.063, 4.214, 22.432], [1.089, 2.848, 16.987], [1.817, 0.724, 24.02], [9.34, 4.257, 18.638], [6.989, 9.428, 20.571], [7.093, 2.509, 20.19], [4.953, 3.305, 16.321], [5.585, 9.538, 19.037], [0.669, 2.472, 24.443], [5.592, 4.219, 22.628], [2.982, 4.061, 20.313], [3.278, 8.242, 17.006], [4.487, 5.972, 22.911], [0.344, 4.219, 22.63], [5.932, 5.977, 24.433], [4.198, 0.551, 18.747], [6.981, 0.404, 18.58], [3.076, 7.724, 22.429], [5.591, 0.726, 22.629], [4.475, 2.473, 22.92], [1.744, 9.741, 20.214], [3.089, 0.777, 20.331], [3.889, 6.008, 20.69], [5.933, 9.47, 24.435], [6.545, 7.733, 18.649], [5.602, 7.723, 22.617], [9.876, 0.73, 18.769], [7.07, 0.724, 24.012], [6.478, 5.252, 17.341], [4.487, 9.473, 22.913], [0.224, 9.325, 18.919], [3.113, 2.475, 24.401], [2.81, 7.944, 20.463], [8.314, 4.213, 22.424], [8.174, 4.146, 20.334], [0.68, 5.975, 24.437], [9.564, 2.517, 20.756], [3.121, 9.475, 24.385], [4.215, 2.471, 20.831], [0.343, 0.726, 22.63], [3.062, 0.735, 22.434], [5.224, 6.038, 18.782], [3.996, 7.902, 18.916], [1.819, 4.219, 24.02], [8.364, 2.474, 24.392], [4.27, 9.489, 20.832], [0.354, 7.722, 22.62], [1.852, 2.26, 19.849], [8.327, 7.724, 22.419], [8.229, 0.729, 20.177], [10.47, 5.998, 18.708], [9.502, 9.408, 20.699], [0.679, 9.469, 24.436], [1.354, 4.64, 19.282], [9.316, 7.77, 18.622], [6.799, 0.734, 15.915], [8.356, 8.425, 13.176], [8.206, 9.046, 15.817], [1.524, 9.344, 17.34], [5.562, 2.343, 18.542], [6.416, 7.513, 16.256], [1.334, 10.25, 14.876], [2.979, 4.231, 16.663], [4.942, 9.187, 16.881], [3.706, 7.984, 13.128], [4.186, 4.25, 18.771], [0.176, 6.313, 12.332], [0.497, 3.147, 13.859], [6.987, 4.31, 14.876], [0.859, 6.276, 16.84], [0.242, 10.36, 12.993]]}, "run_times": ["melt and quench of 2 cells with the learned potential PET-MAD, 64 runs (160 atoms): 2,418 to 5,605 s each on 4 vCPUs (AMD EPYC, Intel Xeon).", "r²SCAN relaxation, 128 runs (160 atoms): 101 to 1,026 s each on 16 vCPUs (AMD EPYC, Intel Xeon).", "HSE06 single point, 4 runs (160 atoms): 413 to 654 s each on 16 vCPUs (AMD EPYC)."]}